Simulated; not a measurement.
{"formula": "KVCl3", "space_group": "P6_3/mmc", "property": "magnetic ordering temperature, exchange couplings and magnons", "method": {"name": "r²SCAN+U+rVV10 (U = 1 eV on V) fit to collinear orders' energies, with a classical Monte Carlo", "program": "The DFT code and UppASD 6.0.2", "known_error": "On oxides and fluorides with a U it was mostly too low, and came within a quarter of the measured ordering temperature for 7 of 9 in our first test but only 1 of 11 in a second, where it gave 0.1 to 2 times the measured one, and it was far too high for a ferromagnetic iodide."}, "notes": ["These values belong to the calculated collinear order, which may well not be the real one, and another order would have others.", "The couplings are from the energies of collinear orders, with the relaxed crystal held. 11 runs were made, in cells of up to 20 atoms. The k-meshes have 24 to 64 points.", "The Curie–Weiss temperature is much rougher than an ordering temperature, and can have the wrong sign where couplings compete.", "A coupling's neighbours are the number of such pairs that an atom of its first site has, on average.", "With the same couplings, quantum spins S would have mean-field and Curie–Weiss temperatures (S + 1)/S times as large as these classical ones.", "With a U the couplings and magnons may still be too strong. Classical spins order too low, which can hide that in the temperature.", "The remaining notes are on the crystal's structure and ground state.", "In our tests on five chlorides and bromides, the gap in r²SCAN with a U was up to 1.5 eV too narrow.", "r²SCAN+U+rVV10 can choose the wrong magnetic order, or give one to a crystal that really has none."], "caution": "Some of these results are doubtful; see the notes after them.", "values": {"neel_temperature_K": null, "mean_field_temperature_K": 564, "curie_weiss_temperature_K": -605, "model_keeps_the_order": null, "magnon_bandwidth_meV": null, "mean_spins_with_what_they_induce_μB": {"V": 3.0}, "chief_couplings": [{"pair": "V–V", "distance_Å": 2.96, "neighbours": 2, "spins": "opposed", "J_meV": -75.1}, {"pair": "V–V", "distance_Å": 5.93, "neighbours": 2, "spins": "parallel", "J_meV": -2.5}, {"pair": "V–V", "distance_Å": 6.89, "neighbours": 6, "spins": "67% opposed", "J_meV": -0.21}]}, "structure": {"cell": {"a": 6.886, "c": 5.927}, "sites": [["K", "2c", "1/3", "2/3", 0.25], ["V", "2a", 0, 0, 0], ["Cl", "6h", 0.8339, 0.6678, 0.25]], "relaxed_in": "r²SCAN+U+rVV10 (U = 1 eV on V)", "starting_structure": "a calculated one from the Materials Project"}, "ground_state": {"method": "r²SCAN+U+rVV10", "program": "dft", "energy_above_hull_meV_per_atom": 11, "magnetic_order": "antiferromagnetic"}, "notes_on_the_results": {"notes": ["They are fitted to E = −Σ J e·e over pairs of unit vectors, so a positive J favours parallel spins. There are 4 couplings, out to 7.5 Å, which take in those of longer bonds. Of the couplings, 1 is too small to tell from none, and taken as none. The fit misses the energies by 0.05 meV per spin, where those energies span 150 meV per spin.", "All of one atom's couplings add up to: V +146 meV. In such a sum each counts as positive where it favours this order. In the model, parallel spins lie 151 meV per spin above this order, with the structure held.", "Cooled in UppASD, the model ends in a spiral or canted state, 0.10 meV per spin below this order. That gain is 0.1% of the cooled state's energy. In that state the V–V pairs at 6.89 Å that are parallel in this order have a mean cosine of −0.50, and the V–V pairs at 6.89 Å that are opposed in this order have a mean cosine of −0.50. The gain is under twice what the fit misses its own energies by, so it doesn't show which state is really lower.", "In a classical Monte Carlo (UppASD) the cooled state orders at 39 K, against 564 K in mean field. Since that state isn't the collinear order that was calculated, only the mean-field figure, which is nearly the same for both, is given as a value. Its couplings of over a twentieth of the strongest join the spins only into chains. The Monte Carlo's figure then rests on what little holds the order together, and on the shape of the sample that was simulated, so it isn't given as a value. Whether and where the real crystal orders would also depend on quantum fluctuations and on the anisotropy, which is left out.", "The remaining notes are on the crystal's structure and ground state.", "The crystal lies 11 meV per atom above another structure of this formula, one built by analogy with a form of KMnCl₃, in space group Pnma."]}, "run_times": {"this_property": ["r²SCAN+U+rVV10 single point, 10 runs (spin-polarised): from 16 s (10 atoms, 4×4×4 k-mesh) to 40 s (20 atoms, 24 k-points) on 4 vCPUs (Intel Xeon), summing to 5.0 min.", "r²SCAN+U+rVV10 single point (20 atoms, 24 k-points, spin-polarised): 13 s on 16 vCPUs (Intel Xeon).", "UppASD, classical Heisenberg Monte Carlo temperature scan with the model's ground state and spin waves (4 spins and 20 couplings per cell, supercells of some thousands of spins): 20 s on 16 vCPUs (Intel Xeon).", "Together these used 29 vCPU-minutes."]}}